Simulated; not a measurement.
{"formula": "Ca2Ni2Si", "space_group": "Immm", "property": "Bader charges", "method": {"name": "r²SCAN, with Bader's analysis of the density", "program": "our DFT code", "known_error": "In our tests on over 100 crystals, our DFT code's and VASP's mean charges of an element differed by 0.01 e in the median, and by about 0.3 e at most, in perchlorates, where our DFT code's match a calculation with all the electrons."}, "notes": ["A Bader charge is not an oxidation state: in a salt it's usually smaller, and in an alloy it also counts how the atoms share the space.", "Our own script averages the atoms' charges, and gives any maximum of the density on a bond between two like atoms of a non-metal or metalloid to those atoms.", "Electrons between the atoms, as in an electride, count as an atom's unless the density has a maximum there."], "structure": {"cell": {"a": 3.917, "b": 5.307, "c": 8.968}, "sites": [["Ca", "4i", 0, 0, 0.3105], ["Ni", "4g", 0, 0.2321, 0], ["Si", "2b", 0, 0.5, 0.5]], "relaxed_in": "r²SCAN", "starting_structure": "a calculated one from the Alexandria database"}, "values": {"mean_charges_e": {"Ca": 1.31, "Ni": -1.0, "Si": -0.61}, "mean_basin_volumes_Å3": {"Ca": 14.2, "Ni": 20.9, "Si": 23.1}}, "ground_state": {"method": "r²SCAN", "program": "our DFT code", "energy_above_hull_meV_per_atom": 21, "magnetic_order": "none"}, "run_times": {"this_property": ["Our DFT code, r²SCAN single point with Bader charges (5 atoms, 1,080 k-points): 41 s on 4 vCPUs (Intel Xeon)."]}}